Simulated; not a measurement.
{"material": "monolayer MoS₂ on Fe(100)", "family": "contacts to monolayer semiconductors", "design": {"channel": "MoS2", "contact": "Fe", "face": "(100)"}, "method": "r²SCAN+rVV10 with PAW at 420 eV and 0.1 eV of Gaussian smearing relaxes one sheet on a slab at least 6.5 Å thick, from a structure that the learned potential PET-MAD has chosen and relaxed. A metal's values are the mean of two thicknesses. The free sheet's band edges are HSE06's, with spin–orbit shifts from r²SCAN in VASP.", "check_against_measurements": {"summary": "Against published spectra of 18 monolayers on clean conductors (such as those of Bruix et al.), hole barriers were 0.20 eV off (root mean square, and 0.64 at worst), and the change from one channel to another 0.13 eV off, while three monolayer transistors' electron barriers (Xing et al. and Liu et al.) were 0.16 to 0.63 eV under the calculated ones. The change from one contact to another is much less sure: in those spectra it was 0.23 eV off, no better than predicting no change (0.20), and in devices, mostly of thicker flakes that were calculated as one sheet, it was 0.34 eV off against 0.42, a gain that rests on one laboratory's series, with only 5 of 14 large calculated changes measured at half their size or more. One more measured contact gave no result, as its relaxation didn't settle. A later comparison, with one spectrum each of MoSSe, WSSe, PtTe₂, phosphorene, arsenene and PbI₂ (such as that of Sakano et al.), was worse: their hole barriers were 0.38 eV off (0.73 for phosphorene), and a change of channel 0.41 eV, against 0.73 for predicting none. Beyond those, only the dichalcogenides of Mo and W, PtSe₂, InSe and GaSe were compared. The other properties, the metallic compounds and most of the other contacts weren't.", "properties": {"electron barrier": {"bar": "missed, with an error of 0.23 eV in a change of contact in spectra, against 0.20 for predicting no change, though it met the bar in devices and, over all the spectra, for a change of channel", "least_change_taken_as_resolved": "0.45 eV"}, "hole barrier": {"bar": "missed, with an error of 0.23 eV in a change of contact in spectra, against 0.20 for predicting no change, though it met the bar in devices and, over all the spectra, for a change of channel", "least_change_taken_as_resolved": "0.45 eV"}}, "failed": {"a barrier's change between two contacts, against spectra": "an error in a change of 0.23 eV, against a bar of 0.40 and 0.20 for predicting no change, though it beat that against devices"}}, "no_result": "The atoms were still rearranging after 38 steps of relaxation.", "run_times": ["starting structure from the learned potential PET-MAD, 2 runs (132 to 147 atoms): 112 to 169 s each on 16 vCPUs (AMD EPYC, Intel Xeon).", "r²SCAN+rVV10 relaxation in our DFT code, 6 runs (132 to 147 atoms): 5,625 to 5,990 s each on 60 vCPUs (AMD EPYC, Intel Xeon)."]}